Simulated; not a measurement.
{"formula": "Lu3Ni8Al", "space_group": "P6_3/mmc", "property": "Bader charges", "method": {"name": "r²SCAN, with Bader's analysis of the density", "program": "our DFT code", "known_error": "In our tests on over 100 crystals, our DFT code's and VASP's mean charges of an element differed by 0.01 e in the median, and by about 0.3 e at most, in perchlorates, where our DFT code's match a calculation with all the electrons."}, "notes": ["Sites are numbered by element in the order of the structure's list, and are given only where an element's atoms differ by 0.05 e or more.", "A Bader charge is not an oxidation state: in a salt it's usually smaller, and in an alloy it also counts how the atoms share the space.", "Our own script averages the atoms' charges, and gives any maximum of the density on a bond between two like atoms of a non-metal or metalloid to those atoms.", "Electrons between the atoms, as in an electride, count as an atom's unless the density has a maximum there."], "caution": "The crystal's structure or ground state is in some doubt; see the notes after the results.", "values": {"mean_charges_e": {"Lu": 1.51, "Ni": -0.76, "Al": 1.52}, "charges_of_unlike_sites_e": {"Lu1": 1.57, "Lu2": 1.48, "Ni1": -0.64, "Ni2": -0.49, "Ni3": -0.82}, "mean_basin_volumes_Å3": {"Lu": 14.1, "Ni": 14.6, "Al": 7.5}}, "structure": {"cell": {"a": 4.952, "c": 15.711}, "sites": [["Lu", "2c", "1/3", "2/3", 0.25], ["Lu", "4f", "1/3", "2/3", 0.0413], ["Ni", "2a", 0, 0, 0], ["Ni", "2b", 0, 0, 0.25], ["Ni", "12k", 0.1656, 0.3312, 0.6258], ["Al", "2d", "1/3", "2/3", 0.75]], "relaxed_in": "r²SCAN", "starting_structure": "a calculated one from the Materials Project"}, "ground_state": {"method": "r²SCAN", "program": "our DFT code", "energy_above_hull_meV_per_atom": 13, "magnetic_order": "none"}, "notes_on_the_results": {"notes": ["The remaining notes are on the crystal's structure and ground state.", "Learned potentials relaxed some other structures of this formula and put them higher, and DFT didn't calculate them, so one may still be lower."]}, "run_times": {"this_property": ["Our DFT code, r²SCAN single point with Bader charges (24 atoms, 400 k-points): 39 s on 16 vCPUs (AMD EPYC)."]}}